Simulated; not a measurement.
{"formula": "La6Mg5Sb", "space_group": "Cmmm", "property": "orbital make-up of the electronic states", "method": {"name": "r²SCAN, with Löwdin's projections of the states", "program": "our DFT code", "known_error": "In our tests on 61 crystals, our DFT code and VASP agreed within 0.05 eV on a centre and 1 point on a share nine times in ten, but another choice of orbitals often changes a share by 10 to 60% of itself, and typically moves a centre by 0.1 eV, or by 0.3 for an early metal's d and 0.7 for a metal's p."}, "notes": ["Our DFT code projects the states on free atoms' orbitals, made orthogonal by Löwdin's method, and our own script averages over energy, so counts and shares are approximate.", "A shell's centre is the mean energy of the middle 80% of its filled states, over all its element's atoms, and its marks are the means around their 10% and 90% points. Its count includes its share of the bonds, so a formally empty shell has one too.", "Energies are from the Fermi level, and states are counted down to −12 eV, or −17 for La 5d, Sb 5s and Sb 5p. A shell may have gaps between its marks, so its centre is a mean and needn't be a level. Weight in a distant band can pull a mark far out, and the centre too.", "Densities of states are of both spins, and are converged to about 5%, except beside narrow peaks and in dips. Those at the Fermi level are averaged over about 0.1 eV, so beside a steep edge they take in its tail.", "The rest of the states lies in shells that aren't named, such as most elements' outer s, or in no orbital, as between the atoms. Most metals' empty p shells aren't projected on, so their neighbours' counts and shares take in part of that weight.", "The d shell of La is wide enough to take in part of the neighbours' states, so its weight in the filled states and at the Fermi level can be too high.", "The f shell of La is empty in the free atom, so its count is mixed in from other states, and its weight in the filled states and at the Fermi level depends much on the projection.", "These states are calculated without spin–orbit coupling, which would split Sb 5p."], "values": {"filled_shells": {"La 5d": {"electrons_per_atom": 2.6, "centre_eV": -1.22, "lower_mark_eV": -3.0, "upper_mark_eV": -0.2}, "La 4f": {"electrons_per_atom": 0.1, "centre_eV": -0.79, "lower_mark_eV": -2.5, "upper_mark_eV": -0.1}, "Sb 5s": {"electrons_per_atom": 1.5, "centre_eV": -9.32, "lower_mark_eV": -9.4, "upper_mark_eV": -8.6}, "Sb 5p": {"electrons_per_atom": 3.7, "centre_eV": -2.63, "lower_mark_eV": -3.5, "upper_mark_eV": -1.2}}, "states_at_the_fermi_level_per_eV_per_atom": 0.78, "mean_states_per_eV_per_atom_in_ranges_from_the_fermi_level": {"−1.5 to 0 eV": 0.83, "−0.3 to 0 eV": 1.09, "0 to 0.3 eV": 0.72, "0 to 1.5 eV": 1.09}, "shares_at_the_fermi_level_percent": {"La 5d": 73, "La 4f": 6, "Sb 5p": 2, "the rest": 18}, "states_at_the_fermi_level_per_eV_per_atom_of_its_element": {"La 5d": 1.15, "La 4f": 0.099, "Sb 5s": 0.016, "Sb 5p": 0.21}}, "structure": {"cell": {"a": 5.64, "b": 17.021, "c": 7.806}, "sites": [["La", "4k", 0, 0, 0.2578], ["La", "8n", 0, 0.3362, 0.2462], ["Mg", "2b", 0.5, 0, 0], ["Mg", "4i", 0, 0.165, 0], ["Mg", "4j", 0, 0.1783, 0.5], ["Sb", "2c", 0.5, 0, 0.5]], "relaxed_in": "r²SCAN", "starting_structure": "a calculated one from the Alexandria database"}, "ground_state": {"method": "r²SCAN", "program": "our DFT code", "energy_above_hull_meV_per_atom": 55, "magnetic_order": "none"}, "notes_on_the_results": {"notes": ["Within 1.5 eV of the Fermi level the density of states, per eV and atom and averaged over about 0.1 eV, is highest (1.74) at the upper end of that range. Within 1.5 eV of the Fermi level it is lowest (0.15) at −1.45 eV."]}, "run_times": {"this_property": ["Our DFT code, r²SCAN single point with density of states (12 atoms, 245 k-points, 1,296-point k-mesh for the density of states): 56 s on 16 vCPUs (AMD EPYC)."]}}